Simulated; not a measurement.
{"formula": "NiN2Se2", "space_group": "C2/m", "property": "effective masses", "method": {"name": "r²SCAN+rVV10 without spin–orbit coupling or phonons, as the bare bands' conductivity masses, averaged over each edge's carriers at 300 K", "program": "The DFT code and BoltzTraP2 26.3.1", "known_error": "We have no test on the edges of a gap that may lie between d levels, whose masses depend strongly on the functional."}, "notes": ["The layers lie in the ab plane.", "A carrier's mass is the harmonic mean over directions.", "The distance to the next band is the least at one k-point, among the states within 0.1 eV of the edge.", "Values are capped at 50 mₑ. A heavier mass is only rough, and the interpolation's noise can make it far too light.", "Coordinates of k are in the reciprocal axes of the conventional cell."], "caution": "Some of these results are doubtful; see the notes after them.", "structure": {"cell": {"a": 6.052, "b": 3.483, "c": 9.513, "beta": 96.34}, "sites": [["Ni", "2a", 0, 0, 0], ["N", "4i", 0.0442, 0, 0.4528], ["Se", "4i", 0.3559, 0, 0.1322]], "relaxed_in": "r²SCAN+rVV10", "starting_structure": "a calculated one from the Alexandria database"}, "values": {"electron_mass_mₑ": 0.79, "electron_masses_by_direction_mₑ": {"along a": 0.53, "along b": 0.55, "normal to the ab plane": 8.8}, "electron_mass_within_layers_mₑ": 0.54, "electron_density_of_states_mass_mₑ": 3.9, "effective_density_of_conduction_states_at_300_K_per_cm3": 1.9e+20, "conduction_bottom_at": "near k = (0, 0.51, 0.46)", "distance_to_the_next_conduction_band_eV": 0.49, "hole_mass_mₑ": 0.79, "hole_masses_by_direction_mₑ": {"along b": 0.46, "along a": 0.61, "normal to the ab plane": "over 50"}, "hole_mass_within_layers_mₑ": 0.53, "hole_density_of_states_mass_mₑ": 2.1, "effective_density_of_valence_states_at_300_K_per_cm3": 7.5e+19, "valence_top_at": "Γ", "distance_to_the_next_valence_band_eV": 0.02}, "ground_state": {"method": "r²SCAN+rVV10", "program": "dft", "energy_above_hull_meV_per_atom": 43, "magnetic_order": "none"}, "notes_on_the_results": {"notes": ["Holes, whose edge lies at Γ: 0.46 mₑ along b, 0.61 along a and over 250 normal to the ab plane, with a harmonic mean of 0.79. Within the layers the mass runs from 0.46 mₑ along b to 0.61 along a, with a harmonic mean of 0.53. Their density-of-states mass, with all bands and valleys, is 2.07 mₑ. At the edge's own wavevector, the next band lies 0.03 eV lower. Among the states within 0.1 eV of the edge, that vertical distance falls to about 0.02 eV.", "The gap of these bands, 0.17 eV, is well under HSE06's with spin–orbit coupling, 0.30, but HSE06 can overstate the gaps of such compounds, so either may be the nearer.", "The remaining notes are on the crystal's structure and ground state.", "In r²SCAN+rVV10, a gap as narrow as this crystal's is often half the real one, or less."]}, "run_times": {"this_property": ["r²SCAN+rVV10 single point with band energies, 2 runs (5 atoms, 225 k-points): 8 s (bands at 1 k-point) and 14 s (bands at 164 k-points) on 4 vCPUs (AMD EPYC).", "r²SCAN+rVV10 single point with band energies, 4 runs (5 atoms, 225 k-points): from 6 s (bands at 320 k-points) to 10 s (bands at 308 k-points) on 16 vCPUs (AMD EPYC), summing to 31 s.", "BoltzTraP2, band interpolation and Boltzmann transport (5 atoms, 4 bands, 699 irreducible k-points): 11 s on 4 vCPUs (Intel Xeon).", "Together these used 10 vCPU-minutes."]}}